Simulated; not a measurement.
{"formula": "WP", "space_group": "Pnma", "property": "surface energy and work function", "of": {"face": "(1 0 0)", "termination": "P, with W at 0.98 Å beneath it as cut"}, "method": {"name": "r²SCAN on a slab", "program": "dft", "known_error": "In our r²SCAN tests, work functions were 0.2 eV too low on average and up to 0.7 (37 faces of 16 crystals), and five elements' mean surface energies within 21% of measurement; compounds' are untested."}, "notes": ["The surface stress is rough: in our test on one face of a metal, it went from 0.8 to 1.9 N/m with the mesh and the thickness.", "The cut breaks 29.6 W–P (2.46 to 2.49 Å) and 9.9 W–W (2.97 Å) bonds per nm², for the two new faces together.", "The slab is bare and stoichiometric. A learned potential (PET-OMat) chose its cut and starting positions, from which r²SCAN relaxed it. A reconstruction may have been missed, and no other thickness was tried.", "The values leave out spin–orbit coupling.", "The remaining notes are on the crystal's structure and ground state.", "A real form can lie above another if it is made at high pressure or temperature. DFT can also misrank two forms, as r²SCAN puts rutile above anatase, and hcp Co above bcc."], "values": {"surface_energy_J_per_m2": 2.4, "work_function_eV": 5.0, "tensile_surface_stress_averaged_over_directions_N_per_m": 1.5, "outer_atoms_move_out_from_slab_middle_A": {"P": -0.21}}, "structure": {"cell": {"a": 5.738, "b": 3.265, "c": 6.208}, "sites": [["W", "4c", 0.0137, 0.25, 0.1875], ["P", "4c", 0.1851, 0.25, 0.5673]], "relaxed_in": "r²SCAN", "starting_structure": "a calculated one from the Materials Project", "slab": {"atoms": 24, "thickness_A": 17.2, "surface_cell": {"a": 3.26, "b": 6.21, "gamma": 90.0}}}, "ground_state": {"method": "r²SCAN", "program": "dft", "energy_above_hull_meV_per_atom": 34, "magnetic_order": "none"}, "notes_on_the_results": {"notes": ["Another cut of this face gives 2.22 J/m².", "The remaining notes are on the crystal's structure and ground state.", "The crystal lies 34 meV per atom above another structure of this formula, one built by analogy with a form of MoP, in space group P-6m2."]}, "run_times": {"this_property": ["The learned potential PET-OMat, first guess at the structure, which DFT may not use (8 atoms): 8 s on 4 vCPUs (Intel Xeon).", "The learned potential PET-OMat, screening and relaxations of candidate slabs, 3 runs (at most 112 atoms): from 33 s (1 face) to 2.4 min (14 faces) on 16 vCPUs, summing to 3.5 min.", "r²SCAN relaxation in a fixed cell (24 atoms, 60 k-points, cell with vacuum, 6 steps): 24 s on 16 vCPUs (AMD EPYC).", "r²SCAN single point, 2 runs: 38 s (8 atoms, 1,904 k-points) and 2.4 min (24 atoms, 119 k-points, cell with vacuum) on 4 vCPUs (Intel Xeon).", "r²SCAN relaxation in a fixed cell, 3 runs (24 atoms, cell with vacuum): from 22 s (72 k-points, 6 steps) to 26 s (72 k-points, 5 steps) on 16 vCPUs (AMD EPYC), summing to 71 s.", "r²SCAN single point, 5 runs: from 9 s (8 atoms, 1,836 k-points) to 29 s (24 atoms, 153 k-points, cell with vacuum) on 16 vCPUs (AMD EPYC), summing to 96 s.", "Together these used 2.0 vCPU-hours.", "These runs were for 4 cuts of its faces together."]}}